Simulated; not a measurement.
{"formula": "La3BiSn4O14", "space_group": "R-3m", "property": "electronic permittivity and Born charges", "method": {"name": "HSE06 perturbation theory, with the ions held, on the structure from r²SCAN", "program": "dft", "known_error": "In our tests of HSE06 on 19 crystals without moments, the electronic permittivity was typically 2% from the measured one, and at worst 35% too low."}, "notes": ["The indices and the reflectance, at normal incidence, hold well below the gap and above the vibrations, and the polarisability is by Clausius and Mossotti's relation. A single permittivity is a mean over directions, and the single index and the reflectance follow from the mean electronic permittivity. The principal indices are listed lowest first, and the birefringence is their spread.", "Tensors have x along a and y in the plane of a and b, and a Born tensor is that of the atom at its site's listed position, with a row for each direction of the field. An element's sites are numbered in the structure's order.", "The values leave out spin–orbit coupling."], "caution": "Some of these results are doubtful; see the notes after them.", "values": {"electronic_permittivity": 4.26, "refractive_index": 2.06, "principal_refractive_indices": [2.052, 2.071, 2.071], "birefringence": 0.019, "reflectance_below_the_gap": 0.121, "electronic_polarisability_Å3_per_formula_unit": 38.1, "electronic_permittivity_tensor": [[4.29, 0, 0], [0, 4.29, 0], [0, 0, 4.21]], "born_charges_e": [{"site": "La", "mean": 4.12, "tensor": [[3.91, 0, 0], [0, 4.34, -0.36], [0, -0.55, 4.12]]}, {"site": "Bi", "mean": 4.88, "tensor": [[4.7, 0, 0], [0, 4.7, 0], [0, 0, 5.24]]}, {"site": "Sn1", "mean": 4.26, "tensor": [[4.47, 0, 0], [0, 4.47, 0], [0, 0, 3.84]]}, {"site": "Sn2", "mean": 4.3, "tensor": [[4.91, 0, 0], [0, 3.63, 0.08], [0, 0.09, 4.36]]}, {"site": "O1", "mean": -2.91, "tensor": [[-2.63, 0, 0], [0, -2.63, 0], [0, 0, -3.45]]}, {"site": "O2", "mean": -2.32, "tensor": [[-2.28, 0.12, 0.19], [0.12, -2.14, -0.11], [0.19, -0.11, -2.54]]}, {"site": "O3", "mean": -2.45, "tensor": [[-2.62, -0.03, -0.01], [-0.03, -2.66, 0.01], [-0.03, 0.02, -2.07]]}]}, "structure": {"cell": {"a": 7.58, "c": 18.472}, "sites": [["La", "9d", 0.5, 0, 0.5], ["Bi", "3a", 0, 0, 0], ["Sn", "3b", 0, 0, 0.5], ["Sn", "9e", 0.5, 0, 0], ["O", "6c", 0, 0, 0.1237], ["O", "18h", 0.1369, 0.8631, 0.4435], ["O", "18h", 0.1366, 0.8634, 0.6931]], "relaxed_in": "r²SCAN", "starting_structure": "a guess, made by putting other elements into another crystal's structure, and relaxing or resizing it with learned potentials"}, "ground_state": {"method": "r²SCAN", "program": "dft", "energy_above_hull_meV_per_atom": 2, "magnetic_order": "none"}, "notes_on_the_results": {"notes": ["The structure's stability wasn't tested in HSE06. In r²SCAN a vibration at Γ is imaginary, at 66i cm⁻¹.", "The remaining notes are on the crystal's structure and ground state.", "Without spin–orbit coupling, a wide gap in r²SCAN of an oxide of Bi is typically within about 10% of the measured edge of absorption."]}, "run_times": {"this_property": ["HSE06 single point (22 atoms, 2×2×2 k-mesh): 12 s on 16 vCPUs (AMD EPYC).", "HSE06 DFPT permittivity and Born charges with their ground state (22 atoms, 2×2×2 k-mesh, further k-points of its own for the field's response): 48 s on 16 vCPUs (AMD EPYC).", "Together these used 16 vCPU-minutes."]}}